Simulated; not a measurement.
{"formula": "RbNa(BH4)2", "space_group": "P3m1", "property": "refractive index and optical absorption", "method": {"name": "r²SCAN by independent particles, moved to HSE06's gap, without excitons, local fields, phonons or spin–orbit coupling", "program": "dft", "known_error": "In our tests on 54 crystals with direct gaps over 1.2 eV, it missed the refractive index measured below the gap by 3% on average, while Abbe numbers were about a quarter too high, and absorption near the edge was often only half the measured."}, "notes": ["The onsets share the error of HSE06's gap. In our tests on 19 crystals other than halides to which it gave over 6 eV, HSE06 missed the measured gap, mostly an edge of absorption, by 0.65 eV on average, and was usually too narrow.", "The remaining notes are on the crystal's structure and ground state.", "The gap in r²SCAN is typically 20 to 30% too narrow, by our tests."], "values": {"refractive_index_at_long_wavelengths": 1.5, "electronic_permittivity": 2.26, "refractive_index_at_589_nm": 1.52, "refractive_index_at_589_nm_by_polarisation": {"across c": 1.52, "along c": 1.51}, "birefringence_at_long_wavelengths": 0.009, "birefringence_at_589_nm": 0.01, "abbe_number": 49, "onset_of_direct_absorption_at_1_per_μm_eV": 7.51, "onset_above_band_gap_eV": 0.03, "onset_of_direct_absorption_at_10_per_μm_eV": 7.97, "direct_absorption_at_589_nm_per_μm": 0, "efficiency_of_an_ideal_solar_cell_0.5_μm_thick_by_direct_absorption_percent": 0.0}, "structure": {"cell": {"a": 4.809, "c": 7.234}, "sites": [["Rb", "1a", 0, 0, 0], ["Na", "1b", "1/3", "2/3", 0.4603], ["B", "1b", "1/3", "2/3", 0.8106], ["B", "1c", "2/3", "1/3", 0.3096], ["H", "1b", "1/3", "2/3", 0.9797], ["H", "1c", "2/3", "1/3", 0.1413], ["H", "3d", 0.4721, 0.5279, 0.7558], ["H", "3d", 0.8053, 0.1947, 0.3677]], "relaxed_in": "r²SCAN", "starting_structure": "a calculated one from the Alexandria database"}, "ground_state": {"method": "r²SCAN", "program": "dft", "energy_above_hull_meV_per_atom": 14, "magnetic_order": "none"}, "notes_on_the_results": {"notes": ["Every transition is moved up by 0.79 eV, which makes the least direct gap 7.47 eV, as in HSE06. That is also its band gap.", "The transition across r²SCAN's least direct gap, at Γ, is allowed: its Kane energy 2|p|²/m is 1.89 eV, as a mean over polarisations (2.8 across c and 0.00 along c). That is summed over the 2 transitions within about 0.03 eV of the lowest. Another strong transition lies only 0.15 eV higher, and isn't counted.", "Some polarisation reaches 1 per μm at 7.49 eV, and at 7.61 eV all of them do, a spread of 0.12 eV. By axis, it is first reached at 7.49 eV across c and 7.61 eV along c.", "Up to 14 eV, the mean ε₂, smoothed by 0.1 eV, has peaks of 3.3 at 8.6 eV and 3.8 at 9.3 eV."]}, "run_times": {"this_property": ["HSE06 single point with band energies (12 atoms, 36 k-points, bands at 3 k-points): 9 s on 16 vCPUs (Intel Xeon).", "r²SCAN single point with independent-particle optics (12 atoms, 144 k-points, 54 bands, k·p interpolation between the k-points): 23 s on 4 vCPUs (Intel Xeon).", "r²SCAN single point with independent-particle optics (12 atoms, 144 k-points, 1 k-point for the optics, 26 empty bands): 11 s on 4 vCPUs (Intel Xeon).", "Together these used 4.7 vCPU-minutes."]}}